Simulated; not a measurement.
{"what": "The passage of one W atom through graphene with a trivacancy.", "series": ["Metals through graphene with a trivacancy (the metal changes)", "W through openings in graphene (the opening changes)"], "method": "Plane-wave PAW DFT in our DFT code, with a smooth cutoff about 390 eV, Gaussian smearing of 0.05 eV, a dipole correction and a search for lower electronic states at each minimum and top. Structures, and every value that names no other method, are from r²SCAN+rVV10 on a shifted 2×2 k-mesh, at its own lattice constant. The values of HSE06+rVV10, rev-vdW-DF2, RPBE are single points at those structures, and not their own minima or saddles. HSE06's rVV10 has our DFT code's own fitted damping. RPBE has no dispersion. Each value under energies includes the change that r²SCAN+rVV10 gave on a shifted 4×4 k-mesh. The periodic cell is neutral, with one guest, and the sheet free-standing, with no substrate, metal film or field. Energies are static, with no zero-point or thermal terms, and with collinear spin and no spin–orbit coupling.", "search": "The learned potential PET-MAD-S 1.6 proposed the structures: it dropped the atom on up to ten spots of each face (or of one, where they're alike) and put it at 16 random places in the sheet, all within 2.9 Å of the defect's middle. The minima and tops given here were then relaxed in r²SCAN+rVV10, with every atom free and the cell fixed, the tops by a climbing elastic band. The atom was also dropped into the widest channel in r²SCAN+rVV10 itself. The path is the lowest over all those hops, which may be joined through copies by symmetry. Hops that looked far lower than the highest weren't climbed. No path was tried on which the atom stays behind in place of one of the sheet's, so a lower route may exist.", "lab_check": "The barriers are unchecked, as we found no measured one for a metal's passage through a known opening. Against related measurements, mostly on supported sheets or bulk crystals, r²SCAN+rVV10 missed two of our marks. Taking a top under the free atom's energy plus 0.3 eV as passable, it gave 4 of 5 reported outcomes (3 of them inferred with DFT's help), but not the only one that was blocked, Au at bilayer silica. For K on graphene it gave a binding 46% (0.46 eV) stronger, and a height just over 7% lower, than those on graphite, against marks of 25% and 7%. It met our marks on 6 bond lengths in graphene's holes (1.2% off on average; 4 are EXAFS fits of N-doped carbon powders) and on adatoms' sites and magnetism (5 of 6 right, but not Co's site).", "known_errors": "The search can miss a lower path or minimum. A second one, with other random starts and twice the effort, moved 5 of 58 random cases' barriers by over 0.1 eV: one down by 0.4 eV (53%), and four up by 8 to 14%. Another learned potential led DFT to a barrier over 0.1 eV lower in 2 of 27 (by 4 to 5%), and to such a deeper minimum in 1 of 28 (by 7% of its binding). Cells about twice as large moved 10 barriers by 0.05 eV on average (1.5% of their mean, but 45% of the smallest), and their binding energies by up to 7%, though the cases that depend most on the k-mesh weren't among them. In 4 cases VASP, on the same structures, differed by up to 0.02 eV in the barrier (at most 8%) and up to 0.13 eV in the binding energy (29% of that one).", "definitions": "A minimum counts if the guest has pulled none of the sheet's atoms from its place and lies within 3.7 Å of the defect's axis, or else only where no other was found. A landing is the lowest such one that an atom dropped from that side relaxed into, which can lie within the sheet, or at which the proposed paths stopped at over 0.5 Å from the middle on that side, if the way from there has the same top. A barrier is the path's top over that landing, so it leaves out the energy to get away again afterwards. The binding energy is the free atom's and the empty sheet's, less that of the deepest minimum that counts, which needn't lie on the path. A height is over the sheet's middle plane, as that lies about the atom. The solid metal is bcc W.", "doubts": ["Some of these results are doubtful; see the notes after them."], "empty_sheet": {"cell": "C69", "unstrained_lattice_constant_A": 2.455, "faces_are_alike": true, "widest_straight_channel_radius_to_the_nuclei_A": 1.91, "buckling_A": 0.0, "cell_moment_muB": {"r²SCAN+rVV10": 1.0, "HSE06+rVV10": 1.0, "rev-vdW-DF2": 1.0, "RPBE": 1.0}, "about_the_moments": "On the finer k-mesh r²SCAN+rVV10 gives the cell 0.5 μB, so these moments, and the splitting of any levels, come partly from the coarser one.", "work_function_of_the_upper_face_eV": 4.8, "about": "This is the lowest form that was found from starts near the plain cut. One whose atoms have hopped to other sites could be lower.", "largest_move_as_the_opening_relaxed_A": 0.47}, "free_atom_moment_muB": {"r²SCAN+rVV10": 6.0, "HSE06+rVV10": 6.0, "rev-vdW-DF2": 6.0, "RPBE": 6.0}, "outcome": "In r²SCAN+rVV10 the opening holds the atom 9.2 eV more tightly than the perfect sheet does, so getting away costs more than passing.", "energies": {"barrier_from_above_eV": {"r²SCAN+rVV10": 0.22, "HSE06+rVV10": 0.24, "rev-vdW-DF2": 0.33, "RPBE": 0.36}, "binding_energy_eV": {"r²SCAN+rVV10": 9.79, "HSE06+rVV10": 9.96, "rev-vdW-DF2": 9.93, "RPBE": 8.58}, "top_over_the_free_atom_eV": {"r²SCAN+rVV10": -9.57, "HSE06+rVV10": -9.71, "rev-vdW-DF2": -9.6, "RPBE": -8.22}, "deepest_minimum_over_the_solid_metal_eV": {"r²SCAN+rVV10": -1.43}, "top_over_the_solid_metal_eV": {"r²SCAN+rVV10": -1.21}, "deepest_minimum_over_an_adatom_on_the_perfect_sheet_eV": {"r²SCAN+rVV10": -9.2, "HSE06+rVV10": -9.41, "rev-vdW-DF2": -9.25, "RPBE": -8.53}, "top_over_an_adatom_on_the_perfect_sheet_eV": {"r²SCAN+rVV10": -8.97, "HSE06+rVV10": -9.16, "rev-vdW-DF2": -8.92, "RPBE": -8.16}}, "agreement": {"barrier_from_above": "The 4 functionals span 0.14 eV (64% of r²SCAN+rVV10's value), and agree on the sign.", "binding_energy": "The 4 functionals span 1.38 eV (14% of r²SCAN+rVV10's value), and agree on the sign.", "top_over_the_free_atom": "The 4 functionals span 1.49 eV (16% of r²SCAN+rVV10's value), and agree on the sign."}, "rates": {"about": "log₁₀ of the passages a second of an atom at the upper landing, by Arrhenius's law with an assumed, and not calculated, attempt frequency of 10¹³ per second. It leaves out getting away on the far side, and the atom's leaving by easier ways.", "at_100_C": {"r²SCAN+rVV10": 10.0, "HSE06+rVV10": 9.8, "rev-vdW-DF2": 8.5, "RPBE": 8.1, "spread_in_decades": 1.9}, "at_400_C": {"r²SCAN+rVV10": 11.4, "HSE06+rVV10": 11.2, "rev-vdW-DF2": 10.5, "RPBE": 10.3, "spread_in_decades": 1.0}}, "landing_from_above": {"height_A": 0.35, "nearest_neighbours_A": {"C": [2.06, 2.07, 2.08, 2.38, 2.4, 2.48]}, "guest_hirshfeld_moment_muB": 1.23, "guest_bader_charge_e": 1.66, "sheet_bonds_opened": ["C–C from 1.81 to 2.55 Å", "C–C from 1.84 to 2.54 Å"], "largest_move_of_a_sheet_atom_A": 0.66, "cell_moment_muB": {"r²SCAN+rVV10": 1.0, "HSE06+rVV10": 1.0, "rev-vdW-DF2": 1.0, "RPBE": 1.01}, "work_function_of_the_upper_face_eV": 4.82}, "top_of_the_path": {"height_A": 0.0, "nearest_neighbours_A": {"C": [2.02, 2.02, 2.04, 2.35, 2.42, 2.43]}, "guest_hirshfeld_moment_muB": 1.15, "guest_bader_charge_e": 1.68, "sheet_bonds_opened": ["C–C from 1.81 to 2.51 Å", "C–C from 1.84 to 2.51 Å"], "largest_move_of_a_sheet_atom_A": 0.56, "cell_moment_muB": {"r²SCAN+rVV10": 0.0, "HSE06+rVV10": 0.0, "rev-vdW-DF2": 0.0, "RPBE": 0.0}, "work_function_of_the_upper_face_eV": 4.49, "energy_of_bending_the_sheet_alone_eV": 2.53}, "path": {"about": "From above to below, in r²SCAN+rVV10, without the finer mesh. Energies count from the landing from above, and the images' include the smearing's entropy.", "steps": [{"minimum_eV": 0.0, "height_A": 0.35, "nearest_neighbours_A": {"C": [2.06, 2.07, 2.08, 2.38, 2.4, 2.48]}}, {"hop": "climbed", "top_eV": 0.17, "images_height_A": [0.35, 0.34, 0.0, -0.34, -0.35], "images_eV": [0.0, 0.03, 0.17, 0.02, 0.01], "images_cell_moment_muB": [1.0, 1.0, 0.0, 1.0, 1.0]}, {"minimum_eV": 0.0, "height_A": -0.35, "nearest_neighbours_A": {"C": [2.06, 2.07, 2.08, 2.38, 2.4, 2.48]}}], "crosses_this_far_from_the_axis_A": 0.4}, "structures": {"about": "Cartesian positions in Å, from r²SCAN+rVV10, of the guest and of 24 of the sheet's atoms about its way.", "cell": [[14.728, 0.0, 0.0], [-7.364, 12.755, 0.0], [0.0, 0.0, 14.0]], "empty": ["C -1.23 2.19 0.00", "C 0.00 1.60 0.00", "C -1.24 3.63 0.00", "C 2.44 -4.03 0.00", "C 1.39 -1.63 0.00", "C 2.46 -2.60 0.00", "C 2.37 -0.11 0.00", "C 3.69 -0.62 0.00", "C 1.23 2.19 0.00", "C 2.40 1.37 0.00", "C 0.00 4.33 0.00", "C 1.24 3.63 0.00", "C 3.74 -2.02 0.00", "C 3.64 2.16 0.00", "C -3.69 -0.61 0.00", "C -2.44 -4.03 0.00", "C -3.74 -2.02 0.00", "C -2.46 -2.60 0.00", "C -2.38 -0.10 0.00", "C -3.65 2.17 0.00", "C -2.40 1.37 0.00", "C 0.00 -3.87 0.00", "C -1.38 -1.64 0.00", "C 0.00 -2.23 0.00"], "landing_from_above": ["W 0.00 -0.43 0.32", "C -1.21 2.32 0.03", "C 0.00 1.60 -0.01", "C -1.22 3.73 0.01", "C 2.44 -4.12 -0.13", "C 1.15 -2.06 -0.27", "C 2.41 -2.69 -0.17", "C 2.31 0.16 0.19", "C 3.57 -0.54 0.09", "C 1.21 2.31 0.03", "C 2.43 1.57 0.12", "C 0.00 4.44 -0.01", "C 1.22 3.72 0.02", "C 3.63 -1.97 -0.02", "C 3.66 2.27 0.10", "C -3.57 -0.54 0.09", "C -2.44 -4.12 -0.12", "C -3.63 -1.97 -0.02", "C -2.41 -2.69 -0.16", "C -2.31 0.16 0.17", "C -3.66 2.27 0.09", "C -2.43 1.57 0.11", "C 0.00 -4.23 -0.11", "C -1.15 -2.06 -0.25", "C 0.00 -2.84 -0.24"], "top_of_the_path": ["W 0.00 -0.44 0.00", "C -1.22 2.31 -0.03", "C 0.00 1.59 0.00", "C -1.23 3.72 -0.02", "C 2.45 -4.13 -0.08", "C 1.20 -2.06 -0.14", "C 2.44 -2.71 -0.11", "C 2.35 0.16 0.07", "C 3.59 -0.54 0.02", "C 1.22 2.31 0.03", "C 2.44 1.57 0.06", "C 0.00 4.43 0.00", "C 1.23 3.72 0.02", "C 3.65 -1.97 -0.05", "C 3.67 2.27 0.04", "C -3.59 -0.54 -0.01", "C -2.45 -4.13 0.08", "C -3.65 -1.97 0.05", "C -2.44 -2.71 0.11", "C -2.35 0.16 -0.07", "C -3.67 2.27 -0.04", "C -2.44 1.57 -0.06", "C 0.00 -4.19 0.00", "C -1.20 -2.06 0.14", "C 0.00 -2.79 0.00"]}, "notes_on_the_results": {"doubts": ["The finer k-mesh moved r²SCAN+rVV10's barrier from 0.16 to 0.22 eV, so it probably depends on the cell's size too."]}, "run_times": ["relaxation with r²SCAN+rVV10 in our DFT code (2 atoms): 4 s on 8 vCPUs (AMD EPYC).", "starting structures, relaxed by the learned potential PET-MAD-S 1.6 (69 atoms): 50 s on 4 vCPUs (AMD EPYC).", "r²SCAN+rVV10 relaxations in our DFT code, with searches for lower electronic states, 22 runs (69 to 70 atoms): 84 to 574 s each on 16 vCPUs (AMD EPYC).", "a search for resting places and paths, by the learned potential PET-MAD-S 1.6 (70 atoms): 101 s on 8 vCPUs (AMD EPYC).", "r²SCAN+rVV10 climbing elastic band in our DFT code, with a search for lower electronic states at its top (70 atoms): 1,106 s on 16 vCPUs (AMD EPYC).", "single points in our DFT code, with searches for lower electronic states, by r²SCAN+rVV10, rev-vdW-DF2, RPBE, 4 runs (1 to 70 atoms): 28 to 450 s each on 16 vCPUs (AMD EPYC).", "HSE06+rVV10 single point in our DFT code, started from r²SCAN+rVV10's, with searches for lower electronic states, 4 runs (1 to 70 atoms): 19 to 24 s each on one H200.", "single points in our DFT code, with searches for lower electronic states, by r²SCAN+rVV10 (69 atoms): 154 s on 16 vCPUs (AMD EPYC).", "r²SCAN+rVV10 relaxation of the solid metal in our DFT code (1 atoms): 7 s on 8 vCPUs (AMD EPYC)."]}